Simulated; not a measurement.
{"formula": "Ta2FePtSn2", "space_group": "I-42d", "property": "doping limits", "method": {"name": "r²SCAN supercells of the charged native defects, at one k-point, corrected for their size, and set against HSE06's band edges", "program": "VASP 6.6.1, with our DFT code for the band edges and the permittivity, and pydefect 0.10.1 for the correction", "known_error": "Where two crystals' limits differed by 0.75 eV or more, the one with the lower value had reached the higher measured carrier density in 26 of 26 p-type pairs, mostly against three oxides, and 36 of 47 n-type ones, and in wide gaps the limits can be too hopeful by 0.7 eV or more."}, "notes": ["A limit is the Fermi level at which the first of these native defects costs nothing, and says nothing of whether a dopant dissolves or is shallow.", "The remaining notes are on the crystal's structure and ground state.", "r²SCAN puts the magnetic metals Cr, Fe and Co too low in energy beside many of their compounds, so one that has been made can seem unstable, most of all where that element is among its competing phases.", "In an intermetallic compound, boride, carbide or silicide of a transition metal, the gap in r²SCAN can be too wide as well as too narrow."], "caution": "The crystal's structure or ground state is in some doubt; see the notes after the results.", "structure": {"cell": {"a": 6.107, "c": 12.094}, "sites": [["Ta", "8d", 0.2348, 0.25, 0.125], ["Fe", "4a", 0, 0, 0], ["Pt", "4b", 0, 0, 0.5], ["Sn", "8d", 0.7638, 0.25, 0.125]], "relaxed_in": "r²SCAN", "starting_structure": "a calculated one from the Open Quantum Materials Database"}, "values": {"host_band_gap_eV": 1.4, "p_type_limit_above_valence_band_eV": 0.55, "n_type_limit_below_conduction_band_eV": 0.51, "growth_for_these_limits": "the best for each doping"}, "ground_state": {"method": "r²SCAN", "program": "our DFT code", "energy_above_hull_meV_per_atom": 9, "magnetic_order": "none"}, "notes_on_the_results": {"notes": ["The limits are from vacancies of Ta, Fe, Pt and Sn; interstitial Ta, Fe, Pt and Sn; the antisites Ta on Fe, Ta on Pt, Ta on Sn, Fe on Ta, Fe on Pt, Fe on Sn, Pt on Ta, Pt on Fe, Pt on Sn, Sn on Ta, Sn on Fe and Sn on Pt. Net charges are in brackets, with any spin. The elements' usual charges are no guide here, so each is taken with its electrons paired at growing charges of both signs, up to one that is too great for it, and beyond 4 only as far as its ions' full charges lead. Unpaired electrons are tried where one of those states has a level for them. A listed state needn't be the defect's stable one anywhere in the gap, and at a high charge may include carriers that the host traps beside it. High spins are tried on an added Fe atom, but seldom on those around a defect. A defect that rebuilds its bonds in a way that wasn't calculated may cost less, which would make a limit too hopeful. The supercell has 60 atoms, and its images lie 11.4 Å apart. There, at one mean-value k-point, away from Γ, VASP relaxed 380 defect structures with PBEsol, and then, with r²SCAN, each defect's best at each charge that it held. A relaxation stops, often at its first step in the second functional, once it is predicted to gain under 4 meV more in the first or 8 meV in the second, and that gain is counted. One that runs out of steps may have up to 50 meV left. The size correction (after Kumagai and Oba) uses a static permittivity of 31 to 32 by axis.", "Aligned by the mean electrostatic potential, HSE06's valence-band top lies 0.26 eV below r²SCAN's, and its conduction-band bottom 0.13 eV above r²SCAN's, whose gap is 1.01 eV with the supercell's settings. These values leave out spin–orbit coupling, which narrows the ground state's gap by 0.05 eV. HSE06 may make the gap of a non-magnetic compound of Fe far too wide, as it does that of pyrite, FeS₂, by over 1 eV, and the limits then too deep. The chemical potentials are bounded by the crystal's competing phases, calculated in our DFT code with r²SCAN at 0 K. Any lower form of its own formula is ignored.", "p-type limit: 0.55 eV, counted from the valence-band top into the gap. With the Fermi level there, Pt on Fe (2+) costs nothing. This is in the growth that favours p-type doping most, with chemical potentials, counted from the elements at 0 K, of −0.11 eV for Ta, −0.08 eV for Fe, −1.55 eV for Pt and 0.00 eV for Sn, in equilibrium with elemental Sn, solid Ta₆Fe₇ from the Materials Project and solid Ta₃Sn from the Materials Project.", "In that growth, with the Fermi level at the valence-band top, the formation energies, in the order in which the donors would pin it, are −1.11 eV for Pt on Fe (2+), 0.62 eV for interstitial Fe (3+, spin 1/2), 0.44 eV for interstitial Fe (2+, spin 1), 1.31 eV for interstitial Fe (4+, spin 1), 1.35 eV for interstitial Ta (4+, spin 1/2), 1.27 eV for interstitial Ta (3+, spin 1), 1.88 eV for interstitial Pt (4+), 2.40 eV for interstitial Ta (5+), 1.92 eV for Sn on Pt (4+), 2.50 eV for Sn on Fe (5+, spin 1/2), 1.77 eV for interstitial Pt (3+, spin 1/2), 2.39 eV for interstitial Sn (4+), 0.60 eV for interstitial Fe (+, spin 3/2), 1.33 eV for interstitial Ta (2+, spin 3/2), 2.03 eV for Fe on Sn (3+, spin 1/2), 2.83 eV for Sn on Fe (4+, spin 1), 1.43 eV for the Fe vacancy (2+), 3.09 eV for Fe on Sn (4+), 2.40 eV for Sn on Ta (3+), 2.41 eV for Sn on Pt (3+, spin 1/2), 1.71 eV for Fe on Ta (2+, spin 3/2), 2.66 eV for interstitial Sn (3+, spin 1/2), 1.79 eV for interstitial Pt (2+, spin 1), 3.68 eV for Pt on Sn (4+), 2.90 eV for Pt on Sn (3+, spin 1/2), 3.00 eV for Pt on Ta (3+), 4.15 eV for Ta on Fe (4+, spin 1/2), 1.06 eV for Ta on Sn (+), 3.30 eV for Sn on Fe (3+, spin 3/2), 3.55 eV for Ta on Fe (3+, spin 2), 3.65 eV for Fe on Ta (3+), 2.44 eV for Fe on Sn (2+, spin 1), 2.51 eV for Pt on Ta (2+, spin 1/2), 2.51 eV for Pt on Sn (2+, spin 1), 4.34 eV for Ta on Pt (3+), 3.06 eV for the Pt vacancy (2+), 4.59 eV for the Sn vacancy (3+, spin 1/2), 3.16 eV for Sn on Pt (2+, spin 1), 1.64 eV for Fe on Ta (+, spin 1), 3.28 eV for interstitial Sn (2+), 1.83 eV for Sn on Ta (+), 3.68 eV for Ta on Fe (2+, spin 3/2), 2.05 eV for interstitial Ta (+, spin 1), 4.16 eV for Sn on Fe (2+, spin 1), 4.46 eV for Ta on Pt (2+, spin 1/2), 2.37 eV for interstitial Pt (+, spin 1/2), 2.42 eV for Fe on Sn (+, spin 3/2), 2.48 eV for the Fe vacancy (+, spin 1/2), 2.76 eV for Pt on Sn (+, spin 3/2), 2.91 eV for Pt on Ta (+, spin 1), 5.86 eV for the Sn vacancy (2+), 3.43 eV for the Ta vacancy (+), 3.88 eV for Ta on Fe (+), 4.02 eV for Sn on Pt (+, spin 3/2), 4.39 eV for Ta on Pt (+), 5.22 eV for Sn on Fe (+, spin 1/2) and 5.38 eV for the Sn vacancy (+, spin 1/2). Where a defect costs more at a greater charge, by these energies it never takes that charge with the Fermi level in the gap. For a lower form of interstitial Sn (2+) there is only a rough estimate from PBEsol, by which it would pin the Fermi level later. Pt on Fe (2+) has 4 Ta at 2.69 Å and 4 Sn at 2.69 Å, where Fe had 4 Ta at 2.58 Å and 4 Sn at 2.59 Å.", "n-type limit: 0.51 eV, counted from the conduction-band bottom into the gap. With the Fermi level there, Fe on Pt (2−) costs nothing. This is in the growth that favours n-type doping most, with chemical potentials, counted from the elements at 0 K, of −0.12 eV for Ta, −0.12 eV for Fe, −1.49 eV for Pt and 0.00 eV for Sn, in equilibrium with elemental Sn, solid Ta₁₃Pt₃ from our own calculations and solid Ta₄Pt₅Sn₅ from OQMD. The limit depends on how stable solid Ta₁₃Pt₃ and solid Ta₄Pt₅Sn₅ really are, for which only a predicted structure was used.", "In that growth, with the Fermi level at the conduction-band bottom, the formation energies, in the order in which the acceptors would pin it, are −1.03 eV for Fe on Pt (2−), −0.72 eV for the Ta vacancy (5−), −0.35 eV for the Ta vacancy (4−, spin 1/2), 0.06 eV for Fe on Ta (3−, spin 2), 0.08 eV for the Ta vacancy (3−, spin 1), 0.08 eV for Fe on Ta (2−, spin 5/2), 0.35 eV for Fe on Ta (4−, spin 3/2), 0.37 eV for Sn on Ta (2−, spin 1/2), 0.59 eV for Sn on Ta (3−), 0.81 eV for Pt on Sn (4−), 0.64 eV for Fe on Sn (3−, spin 3/2), 1.02 eV for Fe on Sn (4−, spin 1), 1.57 eV for Fe on Sn (5−, spin 1/2), 0.32 eV for Sn on Ta (−), 1.15 eV for Pt on Sn (3−, spin 1/2), 1.56 eV for Pt on Ta (4−, spin 1/2), 0.88 eV for Fe on Sn (2−, spin 2), 2.00 eV for Ta on Pt (4−, spin 1/2), 1.64 eV for Ta on Sn (3−), 1.80 eV for Pt on Ta (3−, spin 1), 1.81 eV for Ta on Fe (3−), 2.53 eV for the Pt vacancy (4−), 2.58 eV for the Sn vacancy (4−), 1.52 eV for Pt on Sn (2−, spin 1), 3.09 eV for interstitial Fe (4−), 2.40 eV for Ta on Pt (3−, spin 1), 2.41 eV for the Pt vacancy (3−, spin 1/2), 1.62 eV for Ta on Sn (2−, spin 1/2), 0.92 eV for Fe on Ta (−, spin 2), 3.01 eV for the Sn vacancy (3−, spin 1/2), 2.11 eV for Pt on Ta (2−, spin 3/2), 6.58 eV for Sn on Pt (6−), 2.29 eV for the Pt vacancy (2−, spin 1), 2.30 eV for Ta on Fe (2−, spin 1/2), 2.35 eV for interstitial Fe (2−), 6.32 eV for Sn on Pt (5−, spin 1/2), 1.29 eV for Fe on Sn (−, spin 5/2), 5.95 eV for Sn on Pt (4−, spin 1), 3.04 eV for Ta on Pt (2−, spin 1/2), 3.30 eV for the Fe vacancy (2−), 3.35 eV for interstitial Pt (2−), 3.56 eV for the Sn vacancy (2−, spin 1), 1.79 eV for Ta on Sn (−, spin 1), 7.24 eV for Sn on Fe (4−), 5.54 eV for Sn on Pt (3−, spin 3/2), 2.15 eV for Pt on Sn (−, spin 1/2), 2.23 eV for the Ta vacancy (−, spin 2), 6.89 eV for Sn on Fe (3−, spin 1/2), 2.50 eV for the Pt vacancy (−, spin 1/2), 2.67 eV for Pt on Ta (−, spin 2), 5.35 eV for Sn on Pt (2−, spin 1), 2.92 eV for interstitial Ta (−), 2.94 eV for Ta on Fe (−, spin 1), 3.11 eV for interstitial Pt (−, spin 1/2), 6.63 eV for Sn on Fe (2−, spin 1), 3.39 eV for the Fe vacancy (−, spin 1/2), 7.08 eV for interstitial Sn (2−), 3.79 eV for Ta on Pt (−), 4.20 eV for the Sn vacancy (−, spin 3/2), 5.19 eV for Sn on Pt (−, spin 3/2), 6.46 eV for Sn on Fe (−, spin 1/2) and 7.11 eV for interstitial Sn (−, spin 1/2). Where a defect costs more at a greater charge, by these energies it never takes that charge with the Fermi level in the gap. For a lower form of interstitial Sn (2−) there is only a rough estimate from PBEsol, by which it would pin the Fermi level later. Fe on Pt (2−) has 4 Ta at 2.58 Å and 4 Sn at 2.59 Å, where Pt had 4 Ta at 2.69 Å and 4 Sn at 2.69 Å.", "The Ta vacancy (3+), the Ta vacancy (2+), the Fe vacancy (4+), the Fe vacancy (3+), the Pt vacancy (4+), the Pt vacancy (+), the Pt vacancy (3+), the Sn vacancy (4+), Ta on Sn (3+), Ta on Sn (2+), Fe on Pt (2+), Fe on Pt (+), Fe on Sn (6+), Fe on Sn (5+), Pt on Fe (4+), Pt on Fe (3+), Pt on Sn (6+), Pt on Sn (5+), Sn on Ta (2+) and the Ta vacancy (2−) are left out, since each doesn't hold that charge here, and takes electrons from the valence band or from distant atoms. The Fe vacancy (4−), the Fe vacancy (3−), interstitial Ta (3−), interstitial Ta (2−), interstitial Fe (−), interstitial Fe (3−), interstitial Pt (4−), interstitial Pt (3−), interstitial Sn (4−), interstitial Sn (3−), Fe on Pt (4−), Fe on Pt (3−), Pt on Fe (2−), Pt on Fe (−), Sn on Ta (5−), Sn on Ta (4−), Sn on Fe (6−), Sn on Fe (5−), Sn on Pt (8−) and Sn on Pt (7−) are left out, since each doesn't hold that charge here, and gives electrons to the conduction band or to distant atoms. Whether a defect holds a charge was tested only in PBEsol or r²SCAN, so a state that is left out might be held with the Fermi level between r²SCAN's band edge and HSE06's. A hole or an electron in a wide orbital that is made of a band's own states is taken to move with that band's edge from r²SCAN to HSE06. The formation energies above include that change, which is 0.52 eV for the Ta vacancy (+), 0.13 eV for the Fe vacancy (+, spin 1/2), 0.52 eV for the Pt vacancy (2+), 1.55 eV for the Sn vacancy (2+), 0.77 eV for the Sn vacancy (+, spin 1/2), 0.52 eV for the Sn vacancy (3+, spin 1/2), 0.26 eV for interstitial Ta (3+, spin 1), 1.55 eV for interstitial Ta (5+), 0.52 eV for interstitial Ta (4+, spin 1/2), 1.03 eV for interstitial Fe (4+, spin 1), 0.26 eV for interstitial Fe (3+, spin 1/2), 0.52 eV for interstitial Pt (4+), 0.26 eV for interstitial Pt (3+, spin 1/2), 0.52 eV for Ta on Fe (+), 0.52 eV for Ta on Fe (3+, spin 2), 0.52 eV for Ta on Fe (2+, spin 3/2), 1.29 eV for Ta on Fe (4+, spin 1/2), 0.52 eV for Ta on Pt (2+, spin 1/2), 0.26 eV for Fe on Ta (+, spin 1), 1.03 eV for Fe on Ta (3+), 0.52 eV for Fe on Ta (2+, spin 3/2), 0.77 eV for Fe on Sn (2+, spin 1), 0.52 eV for Fe on Sn (+, spin 3/2), 0.52 eV for Pt on Ta (3+), 0.26 eV for Pt on Sn (2+, spin 1), 0.52 eV for Pt on Sn (4+), 0.77 eV for Pt on Sn (3+, spin 1/2), 0.26 eV for Pt on Sn (+, spin 3/2), 0.52 eV for Sn on Ta (+), 1.03 eV for Sn on Ta (3+), 0.52 eV for the Ta vacancy (−, spin 2), 0.53 eV for the Fe vacancy (2−), 0.40 eV for the Fe vacancy (−, spin 1/2), 0.13 eV for the Pt vacancy (2−, spin 1), 0.53 eV for the Pt vacancy (4−), 0.13 eV for the Pt vacancy (−, spin 1/2), 0.40 eV for the Pt vacancy (3−, spin 1/2), 0.27 eV for interstitial Ta (−), 0.27 eV for interstitial Fe (4−), 0.27 eV for interstitial Pt (2−), 0.13 eV for interstitial Pt (−, spin 1/2), 0.27 eV for interstitial Sn (2−), 0.13 eV for interstitial Sn (−, spin 1/2), 0.13 eV for Fe on Sn (5−, spin 1/2), 0.27 eV for Sn on Ta (3−), 0.13 eV for Sn on Ta (2−, spin 1/2), 0.27 eV for Sn on Fe (2−, spin 1), 0.53 eV for Sn on Fe (4−), 0.13 eV for Sn on Fe (−, spin 1/2), 0.40 eV for Sn on Fe (3−, spin 1/2), 0.27 eV for Sn on Pt (2−, spin 1), 0.53 eV for Sn on Pt (4−, spin 1), 0.27 eV for Sn on Pt (6−), 0.13 eV for Sn on Pt (−, spin 3/2), 0.40 eV for Sn on Pt (3−, spin 3/2) and 0.53 eV for Sn on Pt (5−, spin 1/2).", "The remaining notes are on the crystal's structure and ground state.", "The crystal lies 9 meV per atom above another structure of this formula, one from our own calculations in space group R3m."]}, "run_times": {"this_property": ["Our DFT code, r²SCAN single point (12 atoms, 75 k-points): 12 s on 4 vCPUs (AMD EPYC).", "Our DFT code, HSE06 single point with band energies (12 atoms, 75 k-points, bands at 3 k-points): 88 s on 16 vCPUs (AMD EPYC).", "Our DFT code, r²SCAN single point with band energies (12 atoms, 75 k-points, bands at 4 k-points): 9 s on 4 vCPUs (AMD EPYC).", "Our DFT code, r²SCAN DFPT Γ-point phonons, permittivity and Born charges with their ground state (12 atoms, 5×5×5 k-mesh, further k-points of its own for the field's response): 99 s on 16 vCPUs (AMD EPYC).", "pydefect, finite-size charge corrections, 569 runs: 1 to 4 s each on 4 vCPUs, summing to 21 min.", "Its runs, timed or not, include those on the perfect crystal, and any on an element, but not those behind its hull of competing phases."]}}